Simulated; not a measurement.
{"formula": "SiAs2", "space_group": "Pnma", "property": "effective masses", "method": {"name": "r²SCAN+rVV10 without spin–orbit coupling or phonons, as the bare bands' conductivity masses, averaged over each edge's carriers at 300 K", "program": "The DFT code and BoltzTraP2 26.3.1", "known_error": "In our tests against HSE06 with spin–orbit coupling, r²SCAN's mean masses were 8% off for the electrons of 12 semiconductors and 13% off for the holes of nine, which were mostly too light."}, "notes": ["The layers lie in the ab plane.", "A carrier's mass is the harmonic mean over directions.", "The distance to the next band is the least at one k-point, among the states within 0.1 eV of the edge.", "Spin–orbit coupling splits a degenerate valence top, and can make the holes' density-of-states mass lighter.", "Coordinates of k are in the reciprocal axes of the conventional cell."], "caution": "The crystal's structure or ground state is in some doubt; see the notes after the results.", "structure": {"cell": {"a": 6.855, "b": 3.66, "c": 11.218}, "sites": [["Si", "4c", 0.1464, 0.25, 0.0572], ["As", "4c", 0.0243, 0.25, 0.855], ["As", "4c", 0.4915, 0.25, 0.0759]], "relaxed_in": "r²SCAN+rVV10", "starting_structure": "a calculated one from the Alexandria database"}, "values": {"electron_mass_mₑ": 0.31, "electron_masses_by_direction_mₑ": {"along b": 0.13, "along c": 0.63, "along a": 1.8}, "electron_mass_within_layers_mₑ": 0.25, "electron_density_of_states_mass_mₑ": 1.3, "effective_density_of_conduction_states_at_300_K_per_cm3": 3.5e+19, "conduction_bottom_at": "near k = (0.1, 0, 0.34)", "distance_to_the_next_conduction_band_eV": 0.0, "hole_mass_mₑ": 0.4, "hole_masses_by_direction_mₑ": {"along c": 0.17, "along b": 0.85, "along a": 4.3}, "hole_mass_within_layers_mₑ": 1.4, "hole_density_of_states_mass_mₑ": 1.3, "effective_density_of_valence_states_at_300_K_per_cm3": 3.7e+19, "valence_top_at": "zone-boundary point k = (0.5, 0, 0.5)", "distance_to_the_next_valence_band_eV": 0.0}, "ground_state": {"method": "r²SCAN+rVV10", "program": "dft", "energy_above_hull_meV_per_atom": 87, "magnetic_order": "none"}, "notes_on_the_results": {"notes": ["Two bands meet at the valence top, to within 5 meV.", "The remaining notes are on the crystal's structure and ground state.", "The crystal lies 87 meV per atom above another structure of this formula, one from the Materials Project in space group Pbam.", "At its size, the gap in r²SCAN+rVV10 is typically 20 to 40% too narrow, by our tests, and can be under half the real one."]}, "run_times": {"this_property": ["r²SCAN+rVV10 single point with band energies, 6 runs (12 atoms, 36 k-points): from 5 s (bands at 42 k-points) to 32 s (bands at 250 k-points) on 16 vCPUs, summing to 1.7 min.", "r²SCAN+rVV10 single point with band energies (12 atoms, 36 k-points, bands at 1 k-point): 5 s on 4 vCPUs (AMD EPYC).", "BoltzTraP2, band interpolation and Boltzmann transport (12 atoms, 4 bands, 697 irreducible k-points): 19 s on 4 vCPUs (AMD EPYC).", "Together these used 29 vCPU-minutes."]}}